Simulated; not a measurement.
{"material": "amorphous Ge₅Se₅₈Te₃₇", "family": "infrared chalcogenide glasses", "design": {"base": "Se", "second": "Te", "second_percent": 37, "third": "Ge", "third_percent": 5, "fourth": null, "fourth_percent": 0}, "nominal_atomic_percent": {"Ge": 5.0, "Se": 58.0, "Te": 37.0}, "method": "A learned potential (a NEP) made 4 melts of about 100 atoms at 1400 K. The DFT code then cooled them on r²SCAN+rVV10's own forces, from 1200 to 300 K at 14 K/ps under 0.3 GPa, at Γ, with large-core PAW datasets, a cutoff of 300 eV, a smearing of 0.15 eV, steps of 10 fs and a loose convergence of the electrons. It then relaxed the atoms and the volume at 0 K, with its usual datasets. The load was chosen to bring six trial glasses near their measured densities when a learned potential cooled them. So fast a quench leaves more disorder than a real glass has, and the composition may really crystallise or unmix. The DFT code calculated the cells in r²SCAN+rVV10 at Γ, without spin. A cell counts as relaxed if no force is over 0.15 eV/Å. A learned potential proposes how the ions follow a strain or a field, and directions in which it slides are pinned. That can leave one cell's modulus a fifth too high. The moduli are Voigt's averages, an upper bound. Neighbours are counted within 0.4 Å of the sum of their covalent radii but not across four-membered rings, and their means are over the atoms. The mean bond length averages each kind of bond's median. The formation energy is from the elements' crystals, in the same build and at the same cutoff but on their own k-meshes, with no correction. The electrons' responses are plain r²SCAN's. ε∞ and the Born charges are by perturbation theory, on a shifted 2×2×2 mesh. The spectrum is the DFT code's, of independent electrons on a 2×2×2 mesh, with the empty bands raised by HSE06's shift. Tauc's line is fitted where α is 100,000 to 400,000 per cm. The index is at 1550 nm, from that spectrum alone. The index leaves out the defects' absorption, below the Tauc gap or under 0.25 eV in r²SCAN. From that cut up to the foot of the range of Tauc's fit, or to 0.2 eV above the cut if that is higher, ε₂ is capped by a curve of Tauc's form, (1 − cut/E)², which is scaled to meet the spectrum there, so that ε₂ falls to zero with no step. That shape is a choice. The index's standard error holds the cut and the cap still. A nearly gapless cell's index can be a fifth from the others'. In plain r²SCAN the mean gap of the cells is 0.79 eV at Γ, but 0.59 eV on the spectrum's mesh, so a gap at Γ can overstate a cell's band gap.", "check_against_measurements": "None of these values has been checked against measurements.", "density_g_per_cm3": {"mean": 4.853, "standard_error": 0.029, "cells": 4}, "youngs_modulus_gpa": null, "refractive_index": {"mean": 3.276, "standard_error": 0.043, "cells": 4}, "static_dielectric_constant": {"mean": 15.961, "standard_error": 0.983, "cells": 3}, "tauc_gap_ev": {"mean": 1.03, "standard_error": 0.043, "cells": 4}, "mean_coordination": {"mean": 2.18, "standard_error": 0.008, "cells": 4}, "mean_bond_length_angstrom": {"mean": 2.527, "standard_error": 0.003, "cells": 4}, "formation_energy_ev_per_atom": {"mean": 0.053, "standard_error": 0.002, "cells": 4}, "reuss_lower_bound_on_youngs_modulus_gpa": null, "neighbours": {"Ge": {"Ge": {"number": 0.1, "median_distance_angstrom": 2.486}, "Se": {"number": 3.15, "median_distance_angstrom": 2.386}, "Te": {"number": 0.7, "median_distance_angstrom": 2.621}}, "Se": {"Ge": {"number": 0.272, "median_distance_angstrom": 2.386}, "Se": {"number": 0.767, "median_distance_angstrom": 2.368}, "Te": {"number": 0.953, "median_distance_angstrom": 2.568}}, "Te": {"Ge": {"number": 0.095, "median_distance_angstrom": 2.621}, "Se": {"number": 1.493, "median_distance_angstrom": 2.568}, "Te": {"number": 0.649, "median_distance_angstrom": 2.792}}}, "spectrum": {"note": "Near and below the gap it includes the defect states that so fast a quench leaves. There one cell's transition can dominate, and so coarse a mesh can exaggerate it. Points that those lowest transitions dominate are left out.", "photon_energy_ev": [1.0, 1.5, 2.0, 2.5, 3.0, 3.5, 4.0], "epsilon_2": [1.219, 3.167, 8.436, 10.545, 11.381, 10.876, 9.177]}, "each_cells_hse06_gap_between_levels_at_gamma_ev": [0.832, 1.203, 1.461, 1.11], "hse06_shift_of_the_spectrum_ev": 0.421, "each_cells_refractive_index": [3.34, 3.301, 3.145, 3.314], "notes_on_the_results": {"why_null": "Values of youngs_modulus_gpa and reuss_lower_bound_on_youngs_modulus_gpa that aren't known to be sound are left out.", "remarks": ["Cell 1 gave no response to a field. Its gap in r²SCAN is under 0.25 eV, at Γ or on a 2×2×2 mesh, which is too narrow for a response to a field.", "HSE06's highest filled and lowest empty levels at Γ may be a defect's.", "HSE06's shift is how much further apart it puts the six levels on each side of the gap, on average, than r²SCAN does.", "Tauc's line is fitted to the cells' mean r²SCAN spectrum of independent electrons, raised by HSE06's shift, where α is 100,000 to 400,000 cm⁻¹.", "The cells that have a spectrum have a mean density of 4.853 g/cm³.", "The index depends on the place and the shape of its cut. With a linear ramp from 0.2 eV below the cut to 0.2 eV above it, in place of the cap, it would be 3.374."]}, "run_times": ["melt and quench on a learned NEP in LAMMPS, and an anneal on PET-MAD-S 1.6, of which only 4 hot melts are used here, 6 runs (100 atoms): 928 to 1,605 s each on 4 vCPUs (AMD EPYC).", "r²SCAN+rVV10 dynamics in the DFT code, for one of a quench's four stages, 16 runs (100 atoms): 182 to 308 s each on one H100.", "r²SCAN+rVV10 relaxation, 4 runs (100 atoms): 319 to 500 s each on 8 vCPUs (Intel Xeon).", "r²SCAN optical spectrum and HSE06 levels in the DFT code, 4 runs (100 atoms): 138 to 375 s each on 16 vCPUs (AMD EPYC, Intel Xeon).", "r²SCAN+rVV10 elastic constants in the DFT code, with the ions' moves proposed by the learned potential PET-MAD-S 1.6, 4 runs (100 atoms): 266 to 748 s each on 16 vCPUs (AMD EPYC, Intel Xeon).", "r²SCAN response to a field in the DFT code, 3 runs (100 atoms): 23 to 26 s each on one H100.", "r²SCAN+rVV10 force constants in the DFT code, along moves proposed by the learned potential PET-MAD-S 1.6, 3 runs (100 atoms): 201 to 493 s each on 16 vCPUs (AMD EPYC, Intel Xeon)."]}